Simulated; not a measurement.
{"formula": "Ba2YSb2", "space_group": "Ibam", "property": "relaxed structure and formation energy", "method": {"name": "r²SCAN+rVV10", "program": "dft", "known_error": "On compounds with a large volume per atom in our tests, it missed measured formation enthalpies by 0.06 eV per atom and volumes by 1.7% on average. Its competing phases and elements may have used any of our builds. Put on one zero, their energies agreed within 0.13 meV per atom in nine of ten, but about one magnetic run in fifty ended in another state."}, "notes": ["A learned potential took the relaxation's first steps, and DFT finished it. No distortion of lower symmetry was looked for, except any that an order of spins or orbitals brings, so the crystal may be unstable against one.", "The values with spin–orbit coupling rest on a further run, with no atom moved and the spins started along c. All the others leave it out.", "The hull is built from a list of measured and predicted phases of these elements, in the same method. Most of those were relaxed by a learned potential and then loosely by DFT, which in a few left the potential's cell as it was.", "In our tests the cohesive energies of 22 transition metals missed by 0.4 eV per atom on average, and a compound carries its elements' errors in proportion.", "The states at the Fermi level are averaged over about 0.1 eV.", "The formation energy is relative to bcc Ba, hcp Y (ferromagnetic in r²SCAN+rVV10, unlike the real metal; the moments lower that metal by about 40 meV per Y atom) and rhombohedral Sb.", "Our list of phases has no other structure of this formula, so none was compared.", "r²SCAN+rVV10 can give a metal moments that are too large, or that the real one lacks, and can choose the wrong order."], "caution": "Some of these results are doubtful; see the notes after them.", "structure": {"cell": {"a": 8.214, "b": 14.021, "c": 7.085}, "sites": [["Ba", "8j", 0.1573, 0.354, 0], ["Y", "4a", 0, 0, 0.25], ["Sb", "8j", 0.2351, 0.1108, 0]], "relaxed_in": "r²SCAN+rVV10", "before_relaxation": {"source": "a calculated one from the Alexandria database", "space_group": "Ibam", "cell": {"a": 8.371, "b": 14.007, "c": 7.127}, "sites": [["Ba", "8j", 0.154, 0.3536, 0], ["Y", "4a", 0, 0, 0.25], ["Sb", "8j", 0.2356, 0.1088, 0]]}}, "values": {"formation_energy_eV_per_atom": -1.155, "energy_above_hull_meV_per_atom": 113, "cohesive_energy_eV_per_atom": 4.03, "band_gap_eV": 0.0, "states_at_fermi_level_per_eV_per_atom": 0.4, "unenhanced_sommerfeld_coefficient_mJ_per_K2_per_mol_of_atoms": 0.95, "density_g_per_cm3": 4.94, "volume_Å3_per_atom": 40.79, "magnetic_order": "antiferromagnetic", "kind_of_order_is_decided_in_this_method": false, "net_moment_μB_per_formula_unit": 0.0, "formation_energy_with_spin_orbit_eV_per_atom": -1.156, "band_gap_with_spin_orbit_eV": 0.0, "states_at_fermi_level_with_spin_orbit_per_eV_per_atom": 0.4, "dimensions_of_bonding": 3, "is_polar": false, "nearest_neighbours_Å": {"Y–Sb": 3.05, "Ba–Sb": 3.47}, "neighbours": {"Ba": "5 Sb at 3.47 to 3.71 Å, 2 Y at 3.91 Å and 2 Ba at 4.38 Å", "Y": "4 Sb at 3.05 Å, 2 Y at 3.54 Å and 4 Ba at 3.91 Å", "Sb": "2 Y at 3.05 Å (71° apart) and 5 Ba at 3.47 to 3.71 Å"}, "lowest_mixture_of_other_formulas": [{"formula": "Ba5Sb3", "space_group": "P6_3/mcm", "share_of_atoms": 0.64, "formation_energy_eV_per_atom": -1.262, "structure_is_from": "the Materials Project"}, {"formula": "YSb", "space_group": "Fm-3m", "share_of_atoms": 0.2, "formation_energy_eV_per_atom": -1.405, "structure_is_from": "the Materials Project"}, {"formula": "Y5Sb3", "space_group": "P6_3/mcm", "share_of_atoms": 0.16, "formation_energy_eV_per_atom": -1.117, "structure_is_from": "the Materials Project"}], "energy_above_that_mixture_meV_per_atom": 113}, "notes_on_the_results": {"notes": ["The magnetic order is undecided, since the lowest states are too close to rank with confidence."]}, "run_times": {"relaxation_and_ground_state": ["The learned potential PET-MAD, first guess at the structure, which DFT may not use (10 atoms): 23 s on 4 vCPUs (AMD EPYC).", "r²SCAN+rVV10 single point, 2 runs (10 atoms): 15 s (135 k-points, light settings) and 20 s (32 k-points, spin-polarised) on 4 vCPUs (AMD EPYC).", "r²SCAN+rVV10 single point, 9 runs (spin-polarised, light settings): from 12 s (10 atoms, 135 k-points) to 59 s (20 atoms, 64 k-points) on 16 vCPUs (AMD EPYC), summing to 3.4 min.", "r²SCAN+rVV10 relaxation, 3 runs (spin-polarised): from 26 s (10 atoms, 240 k-points, 2 steps) to 43 s (20 atoms, 120 k-points, 3 steps) on 16 vCPUs (AMD EPYC), summing to 1.7 min.", "r²SCAN+rVV10 single point with band energies (20 atoms, 120 k-points, bands at 86 k-points, spin-polarised): 79 s on 16 vCPUs (AMD EPYC).", "r²SCAN+rVV10 single point with density of states (20 atoms, 24 k-points, 192-point k-mesh for the density of states, spin-polarised): 32 s on 16 vCPUs (AMD EPYC).", "r²SCAN+rVV10+SOC single point with density of states (20 atoms, 24 k-points, 192-point k-mesh for the density of states): 2.5 min on 16 vCPUs (AMD EPYC).", "Together these used 2.6 vCPU-hours."]}}